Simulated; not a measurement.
{"formula": "SO2", "space_group": "Aea2", "property": "electric field gradients and quadrupole couplings", "method": {"name": "r²SCAN+rVV10", "program": "dft", "known_error": "In our tests on 74 crystals, 83 quadrupole couplings of various elements lay typically 10% from the measured ones, and within 25% four times in five, though small ones can be far off."}, "notes": ["The gradients are for atoms at rest. Vzz is the tensor's principal value of largest size. A coupling is the size of eQVzz/h, for the isotope's tabulated quadrupole moment Q (Stone, IAEA, INDC(NDS)-0833, 2021).", "The remaining notes are on the crystal's structure and ground state.", "In a crystal of molecules, the gap in r²SCAN+rVV10 was typically 35 to 45% narrower than by G₀W₀ in our tests."], "values": {"sites": {"S": {"Vzz_1e21_V_per_m2": -16.7, "asymmetry": 0.67, "isotope": "33S", "quadrupole_coupling_size_MHz": 28.0, "highest_NQR_line_MHz": 15.0}, "O": {"Vzz_1e21_V_per_m2": -11.0, "asymmetry": 0.1, "Vzz_axis": "at 83° to its shortest bond (to S)", "isotope": "17O", "quadrupole_coupling_size_MHz": 6.81, "highest_NQR_line_MHz": 2.04}}}, "structure": {"cell": {"a": 5.861, "b": 5.793, "c": 5.995}, "sites": [["S", "4a", 0, 0, 0], ["O", "8b", 0.1438, 0.1538, 0.127]], "relaxed_in": "r²SCAN+rVV10", "starting_structure": "a measured one from the Crystallography Open Database"}, "ground_state": {"method": "r²SCAN+rVV10", "program": "dft", "energy_above_hull_meV_per_atom": 0, "magnetic_order": "none"}, "notes_on_the_results": {"notes": ["Among the atoms of O, Vzz lies along 4 different directions.", "By Löwdin's projections, O's p orbital along the axis of Vzz holds 1.79 electrons, and the two across it 1.51 each on average. These counts move charge from anions to cations, so they compare only between sites with like neighbours, and to about 0.03 electron. In our tests such counts followed large changes of a gradient, but not always those of about 10%.", "The remaining notes are on the crystal's structure and ground state.", "Its volume ends 8% smaller than in the measured structure from which it began. The calculation leaves out thermal and zero-point expansion."]}, "run_times": {"this_property": ["r²SCAN+rVV10 single point with electric field gradients (6 atoms, 392 k-points): 9 s on 4 vCPUs (AMD EPYC).", "r²SCAN+rVV10 single point (6 atoms, 392 k-points): 10 s on 4 vCPUs (AMD EPYC).", "Together these used 76 vCPU-seconds."]}}